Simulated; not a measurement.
{"formula": "Mn3Zn2Ga2", "space_group": "C2/m", "property": "magnetocrystalline anisotropy and orbital moments", "method": {"name": "r²SCAN with spin–orbit coupling, in the projected form, by second variation, summed by tetrahedra, without the spins' canting", "program": "dft", "known_error": "On 20 ferromagnetic metals in our tests, given their measured structures and orders, it had the measured easy direction for 16 and the anisotropy constant within a factor of two for 10, but another order can reverse its sign. r²SCAN has no unique form for spins that can tilt. On 60 random magnets with small cells, in the DFT code but with smearing, older PAW data and coarser k-meshes, the spin–orbit part in its multicollinear form, which we trust less, differed from the projected form's by a median of 21%, and had the other sign for 6."}, "notes": ["These values belong to the calculated collinear order, which may well not be the real one, and another order would have others.", "The anisotropy field is 2K/M, the magnetic hardness is √(K/μ₀M²), and the bound on the energy product is for a coercivity as large as that field.", "The anisotropy is for 0 K, and includes the dipolar energy. We haven't tested the orbital moments against measurements.", "An element's sites are numbered as they come in the structure.", "The remaining notes are on the crystal's structure and ground state.", "r²SCAN can give a metal moments that are too large, or that the real one lacks, and can choose the wrong order.", "r²SCAN's large moments on Mn made several metals' volumes over 5% too large in our tests."], "structure": {"cell": {"a": 9.263, "b": 4.154, "c": 5.262, "beta": 97.9}, "sites": [["Mn", "2a", 0, 0, 0], ["Mn", "4i", 0.1489, 0, 0.5737], ["Zn", "4i", 0.2851, 0, 0.1244], ["Ga", "4i", 0.4384, 0, 0.7093]], "relaxed_in": "r²SCAN", "starting_structure": "a calculated one from the Alexandria database"}, "values": {"anisotropy_constant_MJ_per_m3": 0.15, "anisotropy_energy_meV_per_magnetic_atom": 0.03, "easy_axis": "[−0.45 0 1]", "hard_axis": "b", "direction_is_clear_of_the_k_point_error": true, "anisotropy_field_T": 0.31, "magnetic_hardness_parameter": 0.36, "bound_on_the_energy_product_kJ_per_m3": 216, "spin_magnetisation_T": 1.2, "orbital_moments_μB": {"spins along [−0.45 0 1]": {"Mn1": 0.009, "Mn2": 0.01, "Ga": -0.003}, "spins along [203]": {"Mn1": 0.014, "Mn2": 0.008, "Ga": -0.002}}}, "ground_state": {"method": "r²SCAN", "program": "dft", "energy_above_hull_meV_per_atom": 72, "magnetic_order": "ferromagnetic"}, "notes_on_the_results": {"notes": ["Spin–orbit coupling is added to the collinear state by second variation. In r²SCAN the spin moments within atomic spheres are Mn1 3.51, Mn2 3.60, Zn −0.07, Ga −0.12 μB.", "The easiest direction is [−0.45 0 1]. Spins along [203] cost 0.0303 meV per magnetic atom more, and along b, the hardest, 0.0491. The barrier between the first two is K = 0.145 MJ/m³, to within about 0.014 from the k-points and how they are summed.", "In meV per magnetic atom, the energy along [203] less that along [−0.45 0 1] is made of +0.0034 from spin–orbit coupling in second variation with smearing, +0.0017 from removing the smearing and +0.0251 from the dipolar fields between the atoms (without a sample's shape). Half the change in each element's spin–orbit energy is Mn −0.0031, Zn +0.0040, Ga +0.0025. That splits what two elements cause together equally between them, and would add up to the first part if second order were exact. The shares leave out what removing the smearing adds, so they are at best a rough guide to which element causes the anisotropy.", "Orbital moments are means over a site's atoms, projected on orthogonalised (Löwdin) atomic orbitals, in second variation, and positive where parallel to the atom's spin.", "The dipolar part is summed over the spin density of the run without spin–orbit coupling. It leaves out each atom's field on itself, taking an atom to be all the points that lie nearest to it. With touching spheres as the atoms, it would be +0.0241 meV per magnetic atom, in place of +0.0251.", "In its projected form, r²SCAN sees the spin density only along the direction that is being tested, so a tilt of the spins away from that direction has no exchange field. Symmetry lets the spins cant when they lie along some of these directions. The projected form leaves out the energy of that canting, which can exceed the whole anisotropy, and reverse its sign.", "The finest k-mesh has 3,072 points. The directions' energies are summed on it by tetrahedra, which have no smearing but converge more slowly with the k-mesh. The density, the spin and orbital moments and the elements' shares have a Gaussian smearing of 0.1 eV. The PAW data and the cutoff, of 528 eV, are the defaults of the DFT code."]}, "run_times": {"this_property": ["r²SCAN single point (7 atoms, 384 k-points, spin-polarised): 34 s on 4 vCPUs (Intel Xeon).", "NumPy and SciPy, dipolar sum over the spin density: 4 s on 4 vCPUs (Intel Xeon).", "r²SCAN single point with force-theorem magnetic anisotropy, continued from the converged state (7 atoms, 384 k-points, 3,072-point k-mesh for the non-self-consistent bands, spin-polarised): 6.7 min on 4 vCPUs (Intel Xeon).", "Together these used 29 vCPU-minutes."]}}